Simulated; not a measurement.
{"formula": "Sc6In3Ga", "space_group": "P2_1/m", "property": "plasma frequency and Fermi velocity", "method": {"name": "r²SCAN", "program": "The DFT code and BoltzTraP2 26.3.1", "known_error": "In our tests on 28 metals, its plasma frequencies missed the measured ones by 13% in the median and were mostly too high, most of all in the magnets Fe and FeSn, at 1.7 and 2.6 times the measured."}, "notes": ["BoltzTraP2 interpolated the bands from 2538 irreducible k-points. The sums over the Fermi surface are at 300 K, without spin–orbit coupling. The plasma frequency is Drude's, unscreened. All electrons are taken to have one mean free path λ, which isn't calculated. Correlations that make electrons heavier are left out.", "These are the figures of the magnetic order that is given, and can change much with that order.", "The remaining notes are on the crystal's structure and ground state.", "r²SCAN can give a metal moments that are too large, or that the real one lacks, and can choose the wrong order."], "structure": {"cell": {"a": 8.823, "b": 4.88, "c": 10.607, "beta": 104.58}, "sites": [["Sc", "2e", 0.0476, 0.25, 0.413], ["Sc", "2e", 0.2739, 0.25, 0.0017], ["Sc", "2e", 0.3638, 0.25, 0.3099], ["Sc", "2e", 0.4089, 0.25, 0.6157], ["Sc", "2e", 0.6479, 0.25, 0.1835], ["Sc", "2e", 0.8395, 0.25, 0.8186], ["In", "2e", 0.1267, 0.25, 0.7137], ["In", "2e", 0.7203, 0.25, 0.5229], ["In", "2e", 0.9702, 0.25, 0.1122], ["Ga", "2e", 0.5543, 0.25, 0.8832]], "relaxed_in": "r²SCAN", "starting_structure": "a calculated one from the Alexandria database"}, "values": {"plasma_frequency_eV": 1.65, "rms_fermi_velocity_1e5_m_per_s": 1.86, "resistivity_times_mean_free_path_1e-16_ohm_m2": 36.9, "lowest_plasma_frequency_eV": 1.5, "highest_plasma_frequency_eV": 1.84, "resistivity_times_mean_free_path_along_best_axis_1e-16_ohm_m2": 30.1, "resistivity_times_mean_free_path_along_worst_axis_1e-16_ohm_m2": 45.0, "spin_polarisation_of_current_percent": -14}, "ground_state": {"method": "r²SCAN", "program": "dft", "energy_above_hull_meV_per_atom": 70, "magnetic_order": "ferromagnetic"}, "notes_on_the_results": {"notes": ["The plasma frequency is 1.84 eV along b, 1.59 at 5° from [101] and 1.50 at 16° from [10−1], with a root mean square of 1.65.", "The resistivity times λ is 30.1 × 10⁻¹⁶ Ω m² along b, 38.7 at 2° from the normal to the ab plane and 45.0 at 2° from a, with a harmonic mean of 36.9.", "The mean plasma frequency is 1.08 eV for the majority spin and 1.25 eV for the minority spin, which add in squares. In these sums the two spins have 0.43 and 0.24 states per eV and atom, with root-mean-square velocities of 1.52 and 2.35 × 10⁵ m/s. With one relaxation time, the current's spin polarisation is 14%, in favour of the minority spin."]}, "run_times": {"this_property": ["r²SCAN single point with band energies, 13 runs (20 atoms, 200 k-points, spin-polarised): from 45 s (bands at 140 k-points) to 5.5 min (bands at 635 k-points) on 16 vCPUs, summing to 43 min.", "BoltzTraP2, band interpolation and Boltzmann transport, 5 runs (20 atoms): from 4 s (20 bands, 52 irreducible k-points) to 38 s (22 bands, 2,538 irreducible k-points) on 4 vCPUs (AMD EPYC), summing to 57 s.", "Together these used 12 vCPU-hours."]}}